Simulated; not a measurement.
{"formula": "MgNiF5", "space_group": "C2/c", "property": "orbital make-up of the electronic states", "method": {"name": "r²SCAN+U (U = 2.4 eV on Ni), with Löwdin's projections of the states", "program": "our DFT code", "known_error": "In our tests on eleven compounds of Cr to Ni, VASP's U, which acts on other orbitals than our DFT code's, gave the d states 1 to 9 points more of the valence edge, in one made the lowest empty state another band's, and moved the d states' centre up by up to 0.4 eV and the anion's p down by up to 0.6 in the five where those were compared, while another choice of orbitals often changes a share by 10 to 60% of itself."}, "notes": ["Our DFT code projects the states on free atoms' orbitals, made orthogonal by Löwdin's method, and our own script averages over energy, so counts and shares are approximate.", "A shell's centre is the mean energy of the middle 80% of its filled states, over all its element's atoms, and its marks are the means around their 10% and 90% points. Its count includes its share of the bonds, so a formally empty shell has one too.", "What a shell has below the lowest energy that is counted, as in the 2s bands of N, O and F, is left out, so its count can be short.", "Energies are from the valence-band top, and states are counted down to −12 eV. A shell may have gaps between its marks, so its centre is a mean and needn't be a level. Weight in a distant band can pull a mark far out, and the centre too.", "The U lowers the filled states of the shell that it acts on and raises the empty ones, so these figures depend on its size.", "The shares of the highest filled and the lowest empty state are means over any states that are degenerate with them. Those within 0.3 eV can differ, since a flatter band nearby can outweigh that state.", "The rest of the states lies in shells that aren't named, such as most elements' outer s, or in no orbital, as between the atoms. Most metals' empty p shells aren't projected on, so their neighbours' counts and shares take in part of that weight.", "The remaining notes are on the crystal's structure and ground state.", "In our tests on five chlorides and bromides, the gap in r²SCAN with a U was up to 1.5 eV too narrow. We have tested no fluoride, whose gap may be several eV too narrow.", "r²SCAN+U can choose the wrong magnetic order, or give one to a crystal that really has none."], "caution": "The crystal's structure or ground state is in some doubt; see the notes after the results.", "structure": {"cell": {"a": 8.341, "b": 5.854, "c": 7.425, "beta": 117.35}, "sites": [["Mg", "4e", 0, 0.466, 0.25], ["Ni", "4a", 0, 0, 0], ["F", "4e", 0, 0.122, 0.25], ["F", "8f", 0.0264, 0.3012, 0.9585], ["F", "8f", 0.2389, 0.0382, 0.6348]], "relaxed_in": "r²SCAN+U (U = 2.4 eV on Ni)", "starting_structure": "a calculated one from the Materials Project"}, "values": {"filled_shells": {"Ni 3d": {"electrons_per_atom": 7.8, "centre_eV": -2.93, "lower_mark_eV": -5.1, "upper_mark_eV": -0.5}, "F 2p": {"electrons_per_atom": 5.7, "centre_eV": -2.43, "lower_mark_eV": -4.8, "upper_mark_eV": -0.8}}, "shares_within_0.3_eV_of_the_valence_band_top_percent": {"F 2p": 61, "Ni 3d": 37, "the rest": 2}, "shares_within_0.3_eV_of_the_conduction_band_bottom_percent": {"Ni 3d": 55, "F 2p": 41, "the rest": 4}, "shares_of_the_highest_filled_state_percent": {"F 2p": 65, "Ni 3d": 34, "the rest": 2}, "shares_of_the_lowest_empty_state_percent": {"Ni 3d": 59, "F 2p": 36, "the rest": 5}}, "ground_state": {"method": "r²SCAN+U", "program": "our DFT code", "energy_above_hull_meV_per_atom": 43, "magnetic_order": "antiferromagnetic"}, "notes_on_the_results": {"notes": ["The remaining notes are on the crystal's structure and ground state.", "The electrons with a U may settle in several states, and this is the lowest that a search found in this cell."]}, "run_times": {"this_property": ["Our DFT code, r²SCAN+U single point with density of states (14 atoms, 6×6×6 k-mesh, 13×13×13 k-mesh for the density of states, spin-polarised): 3.2 min on 16 vCPUs (AMD EPYC)."]}}